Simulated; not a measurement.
{"formula": "Y3Ag", "space_group": "Pnma", "property": "Bader charges", "method": {"name": "r²SCAN, with Bader's analysis of the density", "program": "our DFT code", "known_error": "In our tests on over 100 crystals, our DFT code's and VASP's mean charges of an element differed by 0.01 e in the median, and by about 0.3 e at most, in perchlorates, where our DFT code's match a calculation with all the electrons."}, "notes": ["Sites are numbered by element in the order of the structure's list, and are given only where an element's atoms differ by 0.05 e or more.", "A Bader charge is not an oxidation state: in a salt it's usually smaller, and in an alloy it also counts how the atoms share the space.", "Our own script averages the atoms' charges, and gives any maximum of the density on a bond between two like atoms of a non-metal or metalloid to those atoms.", "Electrons between the atoms, as in an electride, count as an atom's unless the density has a maximum there."], "values": {"mean_charges_e": {"Y": 0.89, "Ag": -2.68}, "charges_of_unlike_sites_e": {"Y1": 1.06, "Y2": 0.81}, "mean_basin_volumes_Å3": {"Y": 25.0, "Ag": 41.3}}, "structure": {"cell": {"a": 6.992, "b": 9.898, "c": 6.729}, "sites": [["Y", "4c", 0.0109, 0.25, 0.1169], ["Y", "8d", 0.1997, 0.0547, 0.6994], ["Ag", "4c", 0.4235, 0.25, 0.963]], "relaxed_in": "r²SCAN", "starting_structure": "a calculated one, made by putting other elements into a structure from the Materials Project or the Crystallography Open Database and relaxing it with the learned potential PET-OMat"}, "ground_state": {"method": "r²SCAN", "program": "our DFT code", "energy_above_hull_meV_per_atom": 33, "magnetic_order": "none"}, "run_times": {"this_property": ["Our DFT code, r²SCAN single point with Bader charges (16 atoms, 200 k-points): 20 s on 16 vCPUs (Intel Xeon)."]}}